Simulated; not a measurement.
{"formula": "Cs2SnO2", "space_group": "P2_12_12_1", "property": "Mössbauer parameters", "of": {"nucleus": "119Sn"}, "method": {"name": "r²SCAN+rVV10", "program": "dft", "known_error": "In our tests its isomer shifts missed 27 measured ones by 0.12 mm/s on average, and its splittings were typically a quarter off, and too large for tin(II)."}, "notes": ["The parameters are for atoms at rest. Velocities are for the γ ray of 23.87 keV. The splitting has the sign of eQVzz, for the excited level's tabulated quadrupole moment Q of −132 mb (Stone, IAEA, INDC(NDS)-0833, 2021).", "The isomer shift is against CaSnO₃ or SnO₂, from the density at the nucleus by a straight line that is fitted to the measured shifts of 27 sites. How well it ranks similar crystals hasn't been tested.", "Spin–orbit coupling is left out, which can move the gradients at and beside Sn. In our tests it moved some heavy elements' by next to nothing, and Bi's in Bi₂Se₃ by over half.", "The remaining notes are on the crystal's structure and ground state.", "The gap in r²SCAN+rVV10 is typically 20 to 30% too narrow, by our tests."], "values": {"sites": {"Sn": {"isomer_shift_mm_per_s": 1.89, "quadrupole_splitting_mm_per_s": 2.03, "Vzz_1e21_V_per_m2": -24.1, "asymmetry": 0.35, "Vzz_axis": "at 38° to its shortest bond (to O)"}}}, "structure": {"cell": {"a": 5.919, "b": 7.734, "c": 11.695}, "sites": [["Cs", "4a", 0.0064, 0.1445, 0.2392], ["Cs", "4a", 0.0095, 0.6047, 0.5874], ["Sn", "4a", 0.0027, 0.1153, 0.5583], ["O", "4a", 0.0185, 0.9239, 0.4437], ["O", "4a", 0.1682, 0.7923, 0.0444]], "relaxed_in": "r²SCAN+rVV10", "starting_structure": "a guess, made by putting other elements into another crystal's structure, and relaxing or resizing it with learned potentials"}, "ground_state": {"method": "r²SCAN+rVV10", "program": "dft", "energy_above_hull_meV_per_atom": 0, "magnetic_order": "none"}, "notes_on_the_results": {"notes": ["By Löwdin's projections, Sn's valence shell holds 1.31 s and 1.73 p electrons, of which the p orbital along the axis of Vzz holds 0.78 electrons, and the two across it 0.48 each on average. These counts move charge from anions to cations, so they compare only between sites with like neighbours, and to about 0.03 electron. In our tests such counts followed large changes of a gradient, but not always those of about 10%. In a few test crystals an s electron was worth about +3.6 mm/s of shift, and a p electron −0.4."]}, "run_times": {"this_property": ["r²SCAN+rVV10 single point with electric field gradients (20 atoms, 80 k-points): 11 s on 16 vCPUs (AMD EPYC).", "r²SCAN+rVV10 single point (20 atoms, 80 k-points): 33 s on 16 vCPUs (Intel Xeon).", "Together these used 12 vCPU-minutes."]}}